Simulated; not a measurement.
{"formula": "GeSiS4", "space_group": "I-4", "property": "point defect", "of": {"defect": "Dy on Ge's site"}, "method": {"name": "HSE06 supercell at one k-point, with the atoms held where r²SCAN left them after a search in PBEsol, and corrected for its size, with the 4f electrons of Dy held in the core, as many as Dy³⁺ has", "program": "VASP 6.6.1, with our DFT code for the band gap and the permittivities, and pydefect 0.10.1 for the correction", "known_error": "This sort of defect wasn't checked systematically, but donors' levels deeper than 0.1 eV were 0.3 eV from measured ones on average, and anion vacancies' 0.5 eV; any level at which the 4f shell of Dy gains or loses an electron is missing, and so is any charge that needs one."}, "notes": ["Charges from +3 to −1 were calculated, in a supercell of 48 atoms whose images lie 11.2 Å apart. There, at one mean-value k-point, away from Γ, VASP relaxed 17 defect structures with PBEsol, and then, with r²SCAN, the best at each charge that the defect held. A relaxation stops, often at its first step in the second functional, once it is predicted to gain under 4 meV more in the first or 8 meV in the second, and that gain is counted. One that runs out of steps may have up to 50 meV left. The size correction (after Kumagai and Oba) uses a static permittivity of 7.2 to 8.6 by axis.", "The remaining notes are on the crystal's structure and ground state.", "The gap in r²SCAN is typically 20 to 30% too narrow, by our tests."], "caution": "Some of these results are doubtful; see the notes after them.", "structure": {"cell": {"a": 5.616, "c": 8.853}, "sites": [["Ge", "2a", 0, 0, 0], ["Si", "2c", 0, 0.5, 0.25], ["S", "8g", 0.223, 0.2591, 0.1288]], "relaxed_in": "r²SCAN", "starting_structure": "a calculated one from the Alexandria database"}, "values": {"host_band_gap_eV": 3.58, "stable_charges": [3, -1], "transition_levels": [{"charges": "+3/-1", "above_valence_band_eV": 0.99, "below_conduction_band_eV": 2.58}]}, "ground_state": {"method": "r²SCAN", "program": "our DFT code", "energy_above_hull_meV_per_atom": 9, "magnetic_order": "none"}, "notes_on_the_results": {"notes": ["VASP then ran HSE06 on five of the defect's structures and on the perfect cell, with the atoms held. Those are the states that were stable in r²SCAN or might become so, and the hybrid hasn't tested any other charge. The valence-band top is the perfect cell's highest level, moved by r²SCAN's step from its k-point to the true top, and the gap of 3.6 eV is HSE06's by our DFT code.", "As the Fermi level rises through the gap, the defect's charge goes from +3 to −1. (+3/−1) lies 0.99 eV above the valence-band top and 2.58 eV below the conduction-band bottom. It takes more than one electron at once (negative U), and there the charge +2 lies 0.51 eV higher, +1 lies 0.34 eV higher and 0 lies 0.15 eV higher.", "Counting from the valence-band top, the study from r²SCAN's energies, in the same gap, has (+3/−1) at 0.94 eV.", "At a charge of −1, it has 4 S at 2.60 Å, where Ge had 4 S at 2.23 Å. At a charge of +3, it has 7 S at 2.56 to 3.00 Å, where Ge had 4 S at 2.23 Å (of which 1 S is now 4.15 Å away), and lies 2.8 Å off the site, and one S atom has moved 2.4 Å towards the defect's site.", "At a charge of +3 and +1 at least one starting structure didn't settle, or rearranged the whole cell, and is left out. The 4f electrons of Dy are held in the core, so any band edge, level or trapping that they would bring is left out.", "At a charge of +3 it has moved so far that it is really an interstitial beside a vacancy. This Dy has no valence electron left to give once the defect's charge is −1, so at +3 the further holes are on the host's atoms, some of which may have formed a new bond. Only the nearest neighbours are listed, so longer bonds may be left out.", "HSE06 often makes so wide a gap too narrow, by a few tenths of an eV or, in the widest, by over 2 eV, so levels may lie further from one edge or both than is given, and one just inside the true gap may be missed."]}, "run_times": {"this_property": ["Our DFT code, r²SCAN single point (6 atoms, 4×4×4 k-mesh): 13 s on 4 vCPUs (AMD EPYC 7571).", "Our DFT code, HSE06 single point with band energies (6 atoms, 4×4×4 k-mesh, bands at 2 k-points): 17 s on 16 vCPUs (AMD EPYC).", "Our DFT code, r²SCAN single point with band energies (6 atoms, 5×5×5 k-mesh, bands at 4 k-points): 7 s on 4 vCPUs (AMD EPYC).", "Our DFT code, r²SCAN DFPT Γ-point phonons, permittivity and Born charges with their ground state (6 atoms, 4×4×4 k-mesh, further k-points of its own for the field's response): 29 s on 4 vCPUs (Intel Xeon Platinum 8488C).", "pydefect, finite-size charge corrections, 22 runs: 1 to 2 s each on 4 vCPUs (Intel Xeon), summing to 42 s.", "Its runs, timed or not, include those on the perfect crystal, and the semilocal search for the defect's structures."]}}